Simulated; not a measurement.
{"formula": "B4C", "space_group": "R-3m", "property": "sound speeds, the Debye temperature, and rough estimates of the thermal conductivity", "method": {"name": "Christoffel's equation for sound, starting from the crystal as relaxed in optB86b-vdW", "program": "VASP 6.6.1", "run_in": "optB86b-vdW", "by_quantity": ["Debye temperature, longitudinal speed of sound, transverse speed of sound: optB86b-vdW, from the elastic constants"], "in_general": "The elastic constants, from strained cells in the ground state's own method, give the speeds and the Debye temperature. Cahill's model gives the conductivity of a glass, and Slack's formula a rough one for the crystal, with no scattering calculated and the anharmonicity guessed from Poisson's ratio. In our test on 51 measured crystals, with r²SCAN's elastic constants, Slack's was typically off by a factor of 2.6, either way. The ground state's own program gives the stresses. Our own scripts fit the elastic constants to them, and apply the published formulas.", "caveats": ["This is the ideal B₁₂(CCC) structure that was first published. Real boron carbide has mostly B₁₁C icosahedra and C–B–C chains, and a model of that is calculated apart."]}, "values": {"longitudinal_sound_speed_of_a_polycrystal_in_km/s": 13.62, "shear_sound_speed_of_a_polycrystal_in_km/s": 8.39, "Debye_mean_of_the_sound_speeds_in_km/s": 9.22, "highest_sound_speed_in_any_direction_in_km/s": 14.47, "lowest_sound_speed_in_any_direction_in_km/s": 7.41, "acoustic_impedance_of_a_polycrystal_in_MRayl": 33.7, "Debye_temperature_from_the_elastic_constants_in_K": 1407, "least_lattice_thermal_conductivity_at_300_K_by_Cahill's_model_in_W/(m_K)": 1.87, "lattice_thermal_conductivity_at_300_K_by_Slack's_formula_in_W/(m_K)": 67.8}, "structure": {"cell": {"a": 5.642, "c": 12.108}, "sites": [["B", "18h", 0.1081, 0.8919, 0.3859], ["B", "18h", 0.1657, 0.8343, 0.1406], ["C", "3a", 0, 0, 0], ["C", "6c", 0, 0, 0.1102]], "relaxed_in": "optB86b-vdW", "starting_structure": "a calculated one from the Materials Project"}, "notes_on_the_results": {"notes": ["Sound, from the elastic constants by VASP's optB86b-vdW: in a polycrystal 13.62 km/s lengthwise and 8.39 in shear, from a bulk modulus of 227 GPa, a shear modulus of 174 GPa and a density of 2.47 g/cm³. Its acoustic impedance is 33.7 MRayl.", "The three waves' speeds in km/s are 14.16, 8.90 and 7.41 along a; 14.47, 7.57 and 7.57 along c. Over all directions they range from 7.41 to 14.47.", "Debye temperature: 1407 K, from a mean speed of 9.22 km/s, which is over the single crystal's directions and weights the slowest waves most.", "Cahill's model gives 1.87 W/(m K) at 300 K for the conductivity that its lattice would have as a glass, which is roughly the least that it could have.", "Slack's formula gives 68 W/(m K) at 300 K, for 15 atoms in the primitive cell and a Grüneisen parameter of 1.26, which is only guessed from Poisson's ratio, 0.19. No scattering of phonons was calculated."]}, "run_times": {"this_calculation": ["The learned potential PET-OMat, finite-difference Hessian to precondition DFT's relaxation, 5 runs (15 atoms): 12 to 13 s each on 4 vCPUs (AMD EPYC), summing to 64 s.", "VASP, optB86b-vdW relaxation in a fixed cell for the elastic constants, 5 runs (15 atoms, 175 k-points): from 43 s (2 steps) to 2.4 min (3 steps) on 32 vCPUs, summing to 7.7 min.", "Together these used 4.2 vCPU-hours."]}}